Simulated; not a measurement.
{"material": "amorphous SiO₂/largely crystalline HfO₂ with an oxide layer of 75% Y and 25% Rb", "family": "dipole layers between amorphous silica and largely crystalline hafnia", "design": {"dopant": "Y", "codopant": "Rb", "share": 25}, "added_cations_1e14_per_cm2": {"Rb": 1.81, "Y": 5.44}, "method": "Learned potentials made this structure. NEP89 quenched the two films, and PET-MAD relaxed them, and then, with every mass set to 25 u, melted the middle of the stack at 5000 K, held it at 3200 K for 4.5 ps, cooled it to 1400 K in 9 ps and then to 100 K, and relaxed it. r²SCAN at 500 eV (PAW, Γ point, dipole correction) then relaxed it for up to 12 steps, towards 0.12 eV/Å. Atoms tagged 0 stayed where the potentials put them, and those tagged 2 moved as one body. The undoped stacks' and crystalline oxides' values were calculated beforehand in the DFT code, with the same PAW files. A threshold shift is the vacuum step of a blank, which is the same stack with a layer of HfO₂, less this stack's.", "check_against_measurements": "This method missed its check: for six elements, differences between mean shifts were 0.32 V off, where 0.25 was allowed and predicting no change gives 0.44. That supports a large change's direction, and not its size. The other quantities are unchecked. No measured shift was compared for Rb. Measured with Y alone, in other stacks: −0.14 V for 0.1 nm of its oxide, and −0.22 V for 0.7 nm (Zheng et al., IEEE Transactions on Electron Devices, 2022).", "limits": "There is no silicon channel, gate metal or fixed charge, and the layer was put at the interface by hand. The potentials have no explicit long-range electrostatics. PET-MAD's energies favour large dipoles more than r²SCAN's do, so it probably exaggerates differences between layers. The slab's free faces can set its gap. The melt's height is fixed by an assumed volume for each oxide, which the added thickness mostly repeats.", "note": "This is one small glass. Its step scatters from glass to glass by 0.6 to 1.2 V, depending on the layer, so only the mean of many is a prediction. A state's shares are as the DFT code divides it among the atoms, and another division would give other shares.", "zero_of_the_shifts": "The blank only adds HfO₂ to HfO₂, which should shift nothing, yet its vacuum step lies 0.26 ± 0.05 V from that of the stack with no layer, for an unknown cause. So the zero of these shifts is unsure by about that much, and those from the blank were mostly more negative than the measured ones.", "threshold_shift_of_all_cells_V": {"mean": -1.014, "standard_error": 0.09, "cells": 125, "mean_from_the_stack_with_no_layer": -0.749}, "r2SCAN": {"vacuum_step_hafnia_less_silica_eV": 1.517, "slab_gap_eV": 2.907, "highest_filled_state_shares": {"O": 0.96, "Si": 0.0, "Hf": 0.04, "Y": 0.0, "Rb": 0.0}, "lowest_empty_state_shares": {"O": 0.71, "Si": 0.27, "Hf": 0.0, "Y": 0.0, "Rb": 0.02}, "threshold_shift_V": -3.423, "largest_force_left_eV_per_angstrom": 0.115, "dopants": {"Rb": {"effective_coordination_number": 7.8, "oxygen_bond_angstrom": 2.946, "share_of_its_oxygens_on_Si": 0.93, "share_of_its_oxygens_on_Hf": 0.13}, "Y": {"effective_coordination_number": 5.56, "oxygen_bond_angstrom": 2.303, "share_of_its_oxygens_on_Si": 0.27, "share_of_its_oxygens_on_Hf": 0.73}}, "Si_O_Si_bridges": 43, "oxygens_on_one_Si": 10, "O_O_bonds": 0}, "structure_from_the_learned_potentials": {"cell_angstrom": [10.5, 10.5, 29.0], "elements": "O O O O O Si O Si O O O O Si O Si O Si O Si O O O O Si O Si Si Si O Si O O O Si O Si Si O Si Si O O Si O O Si O Si O O O O O O O Si Si O O O O Si O O O O O O Si O O Si O Hf O O O O Hf Hf O O Hf O O Hf O O Hf O Hf O O O O O Hf O Hf O O O O O O O Hf O O O Hf Hf Hf O O Hf O Hf Hf O O O Hf Hf Hf O O O O O O Hf Hf Hf O O Hf O O O O O O Hf O Y O O Rb Y O Y Y O O O O O O Y Rb Y", "tags": "000101110101011001100000000101101110000000101101110011000101111110111101122221211211221121212222121122221221211221121212221111222112111211111212111111111111111111", "positions_angstrom": [[1.98, 3.914, 7.824], [7.871, 2.614, 7.941], [5.545, 5.747, 6.446], [5.638, 8.017, 10.444], [4.013, 0.08, 5.865], [1.001, 0.756, 12.028], [3.229, 5.414, 9.924], [9.634, 9.0, 15.554], [9.98, 6.447, 5.064], [7.976, 1.714, 14.123], [4.756, 4.007, 8.213], [6.022, 1.242, 11.261], [0.583, 4.335, 8.553], [7.125, 9.866, 9.619], [2.289, 8.624, 11.655], [0.914, 9.46, 8.803], [7.845, 2.907, 6.326], [2.036, 1.271, 13.131], [2.082, 10.46, 9.424], [8.814, 4.104, 5.805], [8.344, 1.584, 5.491], [6.611, 7.559, 8.123], [1.002, 4.284, 5.41], [5.262, 9.753, 6.482], [1.362, 9.98, 6.289], [8.335, 0.04, 6.013], [10.143, 5.045, 5.904], [8.82, 0.604, 13.321], [5.351, 8.254, 5.858], [5.959, 6.57, 11.156], [10.049, 1.343, 12.48], [2.798, 0.661, 8.117], [0.594, 8.245, 15.411], [7.37, 0.48, 10.797], [4.479, 3.249, 10.774], [9.176, 7.733, 5.702], [5.084, 4.227, 6.644], [10.095, 8.07, 6.999], [2.203, 3.553, 6.235], [0.196, 9.522, 7.354], [6.27, 3.27, 6.076], [4.989, 9.603, 8.068], [5.533, 2.678, 11.888], [9.394, 0.018, 7.268], [8.454, 1.528, 10.202], [4.523, 4.48, 9.723], [2.123, 1.965, 5.93], [1.98, 5.53, 10.951], [8.002, 10.293, 12.134], [5.771, 5.446, 10.015], [6.756, 10.362, 6.353], [8.835, 9.25, 5.084], [1.718, 7.152, 11.236], [3.15, 8.539, 13.012], [10.26, 2.956, 8.726], [2.582, 0.539, 6.518], [6.294, 7.138, 6.575], [2.944, 9.426, 10.367], [7.734, 7.048, 5.894], [5.007, 6.466, 12.419], [8.457, 4.188, 10.107], [8.034, 4.612, 11.649], [9.151, 4.484, 12.755], [2.084, 4.654, 12.258], [1.409, 1.039, 10.452], [10.331, 5.324, 7.506], [6.768, 3.697, 12.004], [0.722, 5.134, 9.949], [8.741, 2.813, 9.282], [9.618, 10.04, 14.247], [3.7, 4.014, 5.827], [6.023, 8.789, 9.074], [4.102, 3.388, 16.318], [1.87, 7.324, 22.409], [5.368, 0.641, 23.936], [0.12, 0.954, 22.11], [5.367, 3.448, 23.874], [9.415, 9.956, 16.853], [8.871, 2.074, 22.404], [7.935, 0.662, 17.64], [3.616, 1.169, 15.279], [1.868, 0.641, 23.931], [2.918, 1.754, 17.114], [9.493, 1.047, 18.972], [5.372, 8.701, 23.882], [5.371, 7.325, 22.413], [4.029, 8.689, 15.535], [3.146, 5.677, 14.863], [3.621, 9.99, 23.508], [1.918, 6.847, 20.213], [0.122, 9.992, 23.506], [3.121, 6.128, 17.537], [3.62, 0.955, 22.116], [8.87, 5.889, 23.934], [5.365, 5.887, 23.936], [7.124, 8.733, 21.931], [5.148, 9.255, 17.129], [0.12, 6.207, 22.114], [9.967, 3.161, 18.354], [0.252, 5.139, 18.22], [1.868, 5.888, 23.93], [3.62, 6.208, 22.114], [1.866, 3.448, 23.869], [7.119, 6.209, 22.121], [4.26, 0.559, 17.908], [3.613, 3.478, 21.919], [0.117, 4.737, 23.498], [5.343, 1.949, 20.284], [0.12, 8.728, 21.928], [8.51, 6.822, 18.092], [10.496, 6.799, 19.396], [3.616, 4.738, 23.5], [5.369, 2.074, 22.407], [8.86, 7.383, 20.377], [5.779, 6.418, 15.24], [7.121, 9.991, 23.512], [9.11, 2.47, 16.737], [1.869, 2.073, 22.4], [7.17, 7.83, 19.344], [1.873, 8.699, 23.878], [8.868, 3.45, 23.873], [0.115, 3.479, 21.915], [3.726, 6.722, 19.356], [4.843, 5.192, 16.762], [0.625, 10.405, 18.467], [6.065, 7.428, 17.558], [7.118, 3.482, 21.921], [7.12, 0.959, 22.122], [8.872, 8.7, 23.886], [1.336, 2.381, 18.205], [5.072, 4.88, 18.831], [7.118, 4.739, 23.505], [6.383, 3.35, 19.337], [4.285, 7.096, 14.179], [6.766, 4.569, 16.64], [8.875, 0.642, 23.933], [7.744, 6.354, 16.334], [1.965, 0.259, 19.834], [6.563, 2.141, 17.766], [3.922, 8.616, 18.714], [9.439, 5.47, 15.618], [3.628, 8.732, 21.926], [8.36, 3.553, 19.472], [8.871, 7.327, 22.414], [0.454, 8.418, 18.496], [2.793, 3.38, 13.909], [1.652, 0.189, 16.731], [1.0, 9.578, 12.103], [9.298, 7.213, 9.521], [9.497, 3.485, 14.752], [1.117, 3.744, 15.252], [2.308, 9.967, 14.751], [1.181, 5.788, 16.212], [5.504, 7.212, 20.287], [4.908, 2.621, 13.366], [7.541, 6.233, 11.553], [6.488, 0.017, 16.188], [6.887, 9.715, 18.726], [8.379, 8.016, 15.337], [5.792, 1.969, 15.443], [9.796, 7.166, 13.052], [3.999, 10.432, 20.055]]}, "structure_after_r2SCAN": {"cell_angstrom": [10.5, 10.5, 29.0], "elements": "O O O O O Si O Si O O O O Si O Si O Si O Si O O O O Si O Si Si Si O Si O O O Si O Si Si O Si Si O O Si O O Si O Si O O O O O O O Si Si O O O O Si O O O O O O Si O O Si O Hf O O O O Hf Hf O O Hf O O Hf O O Hf O Hf O O O O O Hf O Hf O O O O O O O Hf O O O Hf Hf Hf O O Hf O Hf Hf O O O Hf Hf Hf O O O O O O Hf Hf Hf O O Hf O O O O O O Hf O Y O O Rb Y O Y Y O O O O O O Y Rb Y", "tags": "000101110101011001100000000101101110000000101101110011000101111110111101122221211211221121212222121122221221211221121212221111222112111211111212111111111111111111", "positions_angstrom": [[1.98, 3.914, 7.824], [7.871, 2.614, 7.941], [5.545, 5.747, 6.446], [5.685, 8.058, 10.444], [4.013, 0.08, 5.865], [1.014, 0.735, 11.972], [3.24, 5.432, 9.888], [9.726, 8.983, 15.451], [9.98, 6.447, 5.064], [8.009, 1.745, 14.008], [4.756, 4.007, 8.213], [6.034, 1.249, 11.176], [0.583, 4.335, 8.553], [7.165, 9.888, 9.554], [2.287, 8.613, 11.59], [0.914, 9.46, 8.803], [7.845, 2.907, 6.326], [2.072, 1.213, 13.058], [2.092, 10.457, 9.416], [8.814, 4.104, 5.805], [8.344, 1.584, 5.491], [6.611, 7.559, 8.123], [1.002, 4.284, 5.41], [5.262, 9.753, 6.482], [1.362, 9.98, 6.289], [8.335, 0.04, 6.013], [10.143, 5.045, 5.904], [8.85, 0.608, 13.254], [5.351, 8.254, 5.858], [5.989, 6.582, 11.101], [10.072, 1.34, 12.401], [2.798, 0.661, 8.117], [0.681, 8.251, 15.255], [7.391, 0.487, 10.756], [4.511, 3.28, 10.754], [9.176, 7.733, 5.702], [5.084, 4.227, 6.644], [10.095, 8.07, 6.999], [2.203, 3.553, 6.235], [0.196, 9.522, 7.354], [6.27, 3.27, 6.076], [4.989, 9.603, 8.068], [5.577, 2.681, 11.843], [9.394, 0.018, 7.268], [8.477, 1.544, 10.184], [4.544, 4.512, 9.715], [2.123, 1.965, 5.93], [2.008, 5.518, 10.942], [8.021, 10.281, 12.076], [5.796, 5.495, 9.925], [6.756, 10.362, 6.353], [8.835, 9.25, 5.084], [1.714, 7.146, 11.168], [3.162, 8.53, 12.922], [10.26, 2.956, 8.726], [2.582, 0.539, 6.518], [6.294, 7.138, 6.575], [2.974, 9.413, 10.312], [7.734, 7.048, 5.894], [4.993, 6.421, 12.31], [8.46, 4.236, 10.028], [8.062, 4.633, 11.586], [9.215, 4.496, 12.642], [2.138, 4.655, 12.246], [1.438, 1.061, 10.407], [10.331, 5.324, 7.506], [6.813, 3.698, 11.918], [0.738, 5.12, 9.945], [8.746, 2.83, 9.274], [9.652, 10.059, 14.179], [3.7, 4.014, 5.827], [6.048, 8.806, 9.064], [4.162, 3.348, 16.237], [2.05, 7.162, 22.183], [5.547, 0.479, 23.711], [0.299, 0.792, 21.885], [5.546, 3.286, 23.649], [9.538, 9.893, 16.78], [9.05, 1.912, 22.178], [8.055, 0.633, 17.548], [3.627, 1.217, 15.176], [2.047, 0.479, 23.706], [3.066, 1.672, 17.077], [9.647, 1.008, 18.869], [5.551, 8.539, 23.657], [5.55, 7.163, 22.188], [4.145, 8.712, 15.392], [3.312, 5.599, 14.804], [3.8, 9.828, 23.282], [2.096, 6.75, 20.02], [0.301, 9.83, 23.281], [3.266, 6.059, 17.382], [3.799, 0.793, 21.891], [9.05, 5.727, 23.708], [5.545, 5.725, 23.711], [7.303, 8.571, 21.706], [5.354, 9.207, 16.955], [0.299, 6.045, 21.889], [10.136, 3.099, 18.225], [0.406, 5.077, 18.046], [2.048, 5.726, 23.704], [3.799, 6.046, 21.888], [2.046, 3.286, 23.644], [7.299, 6.047, 21.896], [4.473, 0.458, 17.727], [3.793, 3.316, 21.694], [0.297, 4.575, 23.273], [5.521, 1.815, 20.085], [0.299, 8.566, 21.703], [8.595, 6.652, 17.888], [10.679, 6.686, 19.26], [3.795, 4.576, 23.275], [5.548, 1.912, 22.182], [9.019, 7.275, 20.158], [5.878, 6.505, 15.049], [7.3, 9.829, 23.287], [9.259, 2.403, 16.616], [2.048, 1.911, 22.175], [7.335, 7.715, 19.148], [2.052, 8.537, 23.652], [9.048, 3.288, 23.647], [0.294, 3.317, 21.69], [3.901, 6.646, 19.174], [4.935, 5.145, 16.538], [0.736, 10.283, 18.357], [6.21, 7.337, 17.359], [7.297, 3.32, 21.696], [7.299, 0.797, 21.897], [9.051, 8.538, 23.66], [1.526, 2.432, 18.091], [5.315, 4.796, 18.565], [7.297, 4.577, 23.28], [6.565, 3.319, 19.304], [4.331, 7.095, 14.081], [6.825, 4.4, 16.017], [9.054, 0.48, 23.708], [7.825, 6.301, 16.114], [2.18, 0.243, 19.578], [6.746, 2.168, 17.681], [4.118, 8.519, 18.523], [9.559, 5.493, 15.439], [3.808, 8.57, 21.701], [8.528, 3.595, 19.292], [9.05, 7.165, 22.188], [0.603, 8.297, 18.324], [2.875, 3.276, 13.917], [1.75, 0.15, 16.666], [0.978, 9.556, 11.973], [9.386, 7.288, 9.596], [9.519, 3.489, 14.666], [1.152, 3.742, 15.13], [2.408, 9.971, 14.696], [1.274, 5.742, 16.089], [5.695, 7.057, 20.075], [4.988, 2.602, 13.318], [7.564, 6.251, 11.502], [6.67, 0.045, 16.053], [7.024, 9.622, 18.554], [8.464, 8.0, 15.227], [5.992, 2.089, 15.418], [9.875, 7.126, 12.999], [4.207, 10.312, 19.865]]}, "run_times": ["melt and quench of 2 cells with the learned potential PET-MAD, 64 runs (162 atoms): 2,376 to 4,956 s each on 4 vCPUs (AMD EPYC, Intel Xeon).", "r²SCAN relaxation, 126 runs (162 atoms): 130 to 880 s each on 16 vCPUs (AMD EPYC, Intel Xeon).", "HSE06 single point, 4 runs (162 atoms): 788 to 1,684 s each on 16 vCPUs (Intel Xeon)."]}